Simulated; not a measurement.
{"formula": "BaSm2CuO5", "space_group": "Pnma", "property": "the electronic and static permittivities, Born charges and optical vibrations at Γ", "method": {"name": "the dielectric response, starting from the crystal as relaxed in PBE0", "program": "Our DFT code and perhaps", "as_run": ["Our DFT code calculated the response to a field and the vibrations at Γ by perturbation theory in PBE0, for the relaxed crystal, in its magnetic order. The force constants come from a coarser k-mesh than usual, on which soft polar vibrations come out too soft."], "in_general": "Perturbation theory gives the electronic permittivity and, except in most magnets, the Born charges. Where it can't take the ground state's functional, another stands in. Harmonic vibrations give the ions' part. Against measurements, r²SCAN's electronic permittivity was typically 5% off (HSE06's 2%), at worst 31% high or 66% low, and the top frequency 3%. Across 120 crystals, r²SCAN's static permittivity was typically 4% off below 20, and 21% above. Our DFT code gives the electrons' response and force constants. A repeat uses VASP. Our own scripts take slopes where runs give only forces or Berry phases, impose symmetry and sum rules, find the modes, and apply Gonze and Lee's formulas.", "caveats": ["Our PAW files hold the 4f electrons of Sm in the core, as those of a trivalent ion, so its 4f moments and levels are left out unless a method treats that shell by name."]}, "notes": ["Our DFT code calculated the response to a field and the vibrations at Γ by perturbation theory in PBE0, for the relaxed crystal, in its magnetic order. The force constants come from a coarser k-mesh than usual, on which soft polar vibrations come out too soft."], "caution": "Some of these results are doubtful; see the notes after them.", "values": {"electronic_permittivity": null, "static_permittivity": null, "refractive_index": null, "birefringence": null, "lowest_optical_vibration_at_Γ_in_cm⁻¹": null, "highest_vibration_at_Γ_without_the_longitudinal_shift_in_cm⁻¹": null, "highest_vibration_at_Γ_with_the_longitudinal_shift_in_cm⁻¹": null}, "structure": {"cell": {"a": 12.362, "b": 5.747, "c": 7.305}, "sites": [["Ba", "4c", 0.0934, 0.25, 0.0679], ["Sm", "4c", 0.2121, 0.25, 0.6123], ["Sm", "4c", 0.4261, 0.25, 0.8943], ["Cu", "4c", 0.3396, 0.25, 0.2832], ["O", "4c", 0.4026, 0.25, 0.575], ["O", "8d", 0.0683, 0.5109, 0.6661], ["O", "8d", 0.2279, 0.0079, 0.3491]], "relaxed_in": "PBE0", "starting_structure": "a measured one from the Crystallography Open Database"}, "notes_on_the_results": {"notes": ["This tool's values are printed only as calculated, and are too unsure to count as results. The response to a field didn't converge with the k-points of our usual mesh, and a run on a finer one gave no result.", "Electronic permittivity ε∞, with the ions held: 4.37 along a, 4.28 along b and 4.11 along c, with a mean of 4.25. Well below the gap and above the vibrations, the mean gives a refractive index of 2.062, and the birefringence is 0.062.", "Born charges in e, as means over directions, with their range over an element's sites: Ba +2.77, Sm +3.77 to +4.03, Cu +1.80, O −2.63 to −2.41.", "Static permittivity, with the ions free and the cell held: 17.8 along a, 21.3 along b and 21.3 along c, with a mean of 20.1. Of the 15.9 that the ions add to the mean, 2.14 comes from the vibration at 79 cm⁻¹ (kinetic energy 77% Ba and 12% Sm), 1.96 from that at 75 cm⁻¹ (55% Ba and 31% O) and 1.60 from that at 263 cm⁻¹ (47% O, 32% Sm and 19% Cu). The lowest vibration that adds 0.1 or more is at 65 cm⁻¹ (87% Ba and 12% Sm), and adds 0.13. The polar vibrations' mean frequency, weighted by what each adds and taken over inverse squares, is 123 cm⁻¹.", "Optical vibrations at Γ, without the longitudinal shift, run from 55 to 605 cm⁻¹, and number 105. The lowest one's kinetic energy is 77% Ba and 18% Sm, and the highest one's 100% O. With the field that a long polar wave brings, the highest frequency in any direction is 611 cm⁻¹."], "on_the_method": {"caveats": ["This tool's values are printed only as calculated, and are too unsure to count as results."]}}, "run_times": {"this_calculation": ["Our DFT code, PBE0 DFPT Γ-point phonons with their ground state (36 atoms, 8 k-points, spin-polarised): 2.9 h on 32 vCPUs (AMD EPYC).", "Our DFT code, PBE0 single point (36 atoms, 12 k-points, spin-polarised): 13 min on 16 vCPUs (AMD EPYC).", "Our DFT code, PBE0 DFPT permittivity and Born charges with their ground state (36 atoms, 12 k-points, spin-polarised): 21 min on 32 vCPUs (AMD EPYC).", "Our DFT code, PBE0 DFPT permittivity and Born charges with their ground state, unfinished (36 atoms, 32 k-points, spin-polarised): 10 h on 32 vCPUs (Intel Xeon).", "Together these used 427 vCPU-hours."]}}